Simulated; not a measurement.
{"formula": "Pd3Zn", "space_group": "P6_3/mmc", "property": "Bader charges", "method": {"name": "r²SCAN, with Bader's analysis of the density", "program": "our DFT code", "known_error": "In our tests on over 100 crystals, our DFT code's and VASP's mean charges of an element differed by 0.01 e in the median, and by about 0.3 e at most, in perchlorates, where our DFT code's match a calculation with all the electrons."}, "notes": ["A Bader charge is not an oxidation state: in a salt it's usually smaller, and in an alloy it also counts how the atoms share the space.", "Our own script averages the atoms' charges, and gives any maximum of the density on a bond between two like atoms of a non-metal or metalloid to those atoms.", "Electrons between the atoms, as in an electride, count as an atom's unless the density has a maximum there."], "values": {"mean_charges_e": {"Pd": -0.19, "Zn": 0.57}, "mean_basin_volumes_Å3": {"Pd": 15.7, "Zn": 11.2}}, "structure": {"cell": {"a": 5.488, "c": 4.466}, "sites": [["Pd", "6h", 0.8316, 0.6632, 0.25], ["Zn", "2c", "1/3", "2/3", 0.25]], "relaxed_in": "r²SCAN", "starting_structure": "a calculated one from the Materials Project"}, "ground_state": {"method": "r²SCAN", "program": "our DFT code", "energy_above_hull_meV_per_atom": 43, "magnetic_order": "none"}, "notes_on_the_results": {"notes": ["The remaining notes are on the crystal's structure and ground state.", "Another structure of this formula, one from the Materials Project in space group I4/mmm, lies 20 meV per atom below the crystal."]}, "run_times": {"this_property": ["Our DFT code, r²SCAN single point with Bader charges (8 atoms, 891 k-points): 25 s on 4 vCPUs (Intel Xeon)."]}}